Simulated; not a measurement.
{"formula": "NiRu4P3", "space_group": "P6_3mc", "property": "optical response and colour of a metal", "method": {"name": "r²SCAN", "program": "dft", "known_error": "In our tests on 21 metals, its reflectance near 633 nm missed the measured one by 4 percentage points in the median, but by 19 to 28 in copper, TiN and AuAl₂, and in an earlier test by 38 in VN."}, "notes": ["The spectrum is that of independent particles, without local fields or spin–orbit coupling. The free electrons' damping isn't calculated, but taken as 0.1 eV. The transitions between bands are smeared by 0.1 eV, and their lifetimes, which would smooth peaks and dips, are left out.", "A reflectance is a flat surface's at normal incidence, and the colour is that of its mirror reflection in daylight. They and ε are means over polarisations. The film is free-standing and has that mean ε, and the sunlight is AM1.5G. The sphere is far smaller than the wavelength, and a value for a range is a mean over photon energy.", "The lowest plasmon is taken as the first energy at which ε₁ rises through zero with an ε₂ under 2, or under 5 if that zero is sharp. The strongest peak of energy loss can lie far higher. Over 8 eV ε₁ often grazes zero, so the plasmon can be many eV wide, and another zero could have counted. Its energy hasn't been tested against measurement."], "values": {"unscreened_plasma_energy_of_free_electrons_eV": 4.37, "least_unscreened_plasma_energy_over_polarisations_eV": 3.24, "polarisation_of_plasmon_and_onset": "across c", "lowest_plasmon_eV": 22.83, "interband_onset_eV": null, "reflectance_percent": {"450 nm": 48, "550 nm": 48, "633 nm": 49, "650 nm": 50}, "permittivity_at_633_nm": {"ε1": 3.0, "ε2": 17}, "interband_ε2": {"0.5 eV": 68, "0.75 eV": 35, "1 eV": 29, "1.25 eV": 24, "1.5 eV": 20, "2 eV": 17, "3 eV": 16, "5 eV": 11}, "colour_CIELAB": {"L*": 75, "a*": 0, "b*": 0, "C*": 0}, "sunlight_absorbed_by_an_opaque_piece_percent": 44, "daylight_through_a_10_nm_film_percent": 26, "width_of_hyperbolic_range_eV": 0.0, "absorption_of_a_small_sphere_in_water_um2_per_um3": {"400 to 700 nm": 14, "700 to 1350 nm": 6.0}, "mean_interband_ε2_from_800_to_2500_nm": 32}, "structure": {"cell": {"a": 3.795, "c": 17.101}, "sites": [["Ni", "2b", "1/3", "2/3", 0], ["Ru", "2a", 0, 0, 0.0892], ["Ru", "2a", 0, 0, 0.3101], ["Ru", "2b", "1/3", "2/3", 0.4146], ["Ru", "2b", "1/3", "2/3", 0.6993], ["P", "2a", 0, 0, 0.4521], ["P", "2b", "1/3", "2/3", 0.1314], ["P", "2b", "1/3", "2/3", 0.2773]], "relaxed_in": "r²SCAN", "starting_structure": "a calculated one from the Open Quantum Materials Database"}, "ground_state": {"method": "r²SCAN", "program": "dft", "energy_above_hull_meV_per_atom": 12, "magnetic_order": "none"}, "notes_on_the_results": {"notes": ["The free electrons' plasma energy is 4.37 eV (4.8 across c and 3.2 along c). The plasmon is given for light polarised across c, where the crystal conducts best. That polarisation's ε₁ first rises through zero at 1.43 eV, but with an ε₂ of 21 that is too damped to count as a plasmon. The lowest zero that is sharp, or has little loss, is the plasmon at 22.83 eV.", "For light polarised across c, the ε₂ of the transitions between bands is already over 1 at 0.3 eV, the lowest energy that is looked at, so no onset is given. A clear window, in which it stays under 1 just above the plasmon, is looked for only where the plasmon lies under 5 eV.", "At 633 nm, by axis, ε is 4.9 + 18i across c and −0.76 + 14i along c.", "The absorption of a small sphere of it in water has no strong, clear peak between 0.5 and 5 eV, but rises to 40 μm² per μm³ by 5 eV. The sphere's plasmon needs ε₁ near −3.5 and a small ε₂.", "From 3.50 eV to 4.78 eV, ε₁ is negative for one polarisation and positive for another, and that is the widest of several such stretches. But to count as hyperbolic it has to be larger in size than ε₂ in both, and no such range is 0.05 eV wide. Within that stretch it comes nearest at 3.84 eV, where ε is −1.6 + 13i across c and 3.2 + 10i along c."]}, "run_times": {"this_property": ["r²SCAN single point with independent-particle optics (16 atoms, 432 k-points, 217 bands, k·p interpolation between the k-points): 4.1 min on 4 vCPUs (AMD EPYC)."]}}